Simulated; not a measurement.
{"formula": "La3ONS2", "space_group": "C2/m", "property": "point defect", "of": {"defect": "N vacancy"}, "method": {"name": "HSE06 supercell at one k-point, with the atoms held where r²SCAN left them after a search in PBEsol, and corrected for its size", "program": "VASP 6.6.1, with our DFT code for the band gap and the permittivities, and pydefect 0.10.1 for the correction", "known_error": "Seven anion vacancies' levels were 0.5 eV from measured ones on average."}, "notes": ["Charges from +3 to +1 were calculated, in a supercell of 56 atoms whose images lie 10.0 Å apart. There, at one mean-value k-point, away from Γ, VASP relaxed six defect structures with PBEsol, and then, with r²SCAN, the best at each charge that the defect held. A relaxation stops, often at its first step in the second functional, once it is predicted to gain under 4 meV more in the first or 8 meV in the second, and that gain is counted. One that runs out of steps may have up to 50 meV left. The size correction (after Kumagai and Oba) uses a static permittivity of 15.0 to 19.7 by axis.", "The remaining notes are on the crystal's structure and ground state.", "The gap in r²SCAN is typically 20 to 30% too narrow, by our tests."], "caution": "Some of these results are doubtful; see the notes after them.", "structure": {"cell": {"a": 15.88, "b": 4.091, "c": 10.07, "beta": 97.78}, "sites": [["La", "4i", 0.0447, 0, 0.2696], ["La", "4i", 0.2014, 0, 0.6706], ["La", "4i", 0.3854, 0, 0.0481], ["O", "4i", 0.4663, 0, 0.8565], ["N", "4i", 0.1013, 0, 0.8105], ["S", "4i", 0.2108, 0, 0.1552], ["S", "4i", 0.369, 0, 0.5235]], "relaxed_in": "r²SCAN", "starting_structure": "a calculated one, made by putting other elements into a structure from the Materials Project or the Crystallography Open Database and relaxing it with the learned potential PET-OMat"}, "values": {"host_band_gap_eV": 2.93, "stable_charges": [3, 2, 1, 0], "further_charges_may_be_stable": true, "transition_levels": [{"charges": "+3/+2", "above_valence_band_eV": 1.4, "below_conduction_band_eV": 1.52}, {"charges": "+2/+1", "above_valence_band_eV": 2.37, "below_conduction_band_eV": 0.56}, {"charges": "+1/0", "above_valence_band_eV": null, "below_conduction_band_eV": null}]}, "ground_state": {"method": "r²SCAN", "program": "our DFT code", "energy_above_hull_meV_per_atom": 4, "magnetic_order": "none"}, "notes_on_the_results": {"notes": ["VASP then ran HSE06 on three of the defect's structures and on the perfect cell, with the atoms held. Those are the states that were stable in r²SCAN or might become so, and the hybrid hasn't tested any other charge. The valence-band top is the perfect cell's highest level, moved by r²SCAN's step from its k-point to the true top, and the gap of 2.9 eV is HSE06's by our DFT code.", "As the Fermi level rises through the gap, the defect's charge goes from +3 to +2, then +1, then 0. (+3/+2) lies 1.40 eV above the valence-band top and 1.52 eV below the conduction-band bottom. (+2/+1) lies 2.37 eV above the valence-band top and 0.56 eV below the conduction-band bottom. (+1/0) isn't settled: at a charge of 0, its electron might trap itself in so polar a crystal, and no distortion that would trap it was calculated. It isn't known whether the defect can turn negative.", "Counting from the valence-band top, the study from r²SCAN's energies, in the same gap, has (+3/+2) at 1.39 eV; (+2/+1) at 2.40 eV; (+1/0) not settled.", "At a charge of +3, its 4 nearest La (at first 2.26 to 2.49 Å away) move by 0.2 to 0.6 Å outwards. At a charge of +2, with one unpaired electron and 88% of the atoms' spin on four La, its 4 nearest La (at first 2.26 to 2.49 Å away) move about 0.2 Å outwards. At a charge of +1, its 4 nearest La (at first 2.26 to 2.49 Å away) move about 0.2 Å outwards.", "Much of the conduction-band bottom lies on La, whose 4f levels r²SCAN misplaces, so the defect's levels are less sure than usual.", "HSE06 often makes so wide a gap too narrow, by a few tenths of an eV or, in the widest, by over 2 eV, so levels may lie further from one edge or both than is given, and one just inside the true gap may be missed."]}, "run_times": {"this_property": ["Our DFT code, r²SCAN single point (14 atoms, 36 k-points): 15 s on 4 vCPUs (Intel Xeon).", "Our DFT code, HSE06 single point with band energies (14 atoms, 36 k-points, bands at 3 k-points): 3.4 min on 16 vCPUs (Intel Xeon).", "Our DFT code, r²SCAN single point with band energies (14 atoms, 60 k-points, bands at 4 k-points): 25 s on 4 vCPUs (Intel Xeon).", "Our DFT code, r²SCAN DFPT Γ-point phonons, permittivity and Born charges with their ground state (14 atoms, 60 k-points, further k-points of its own for the field's response): 52 s on 16 vCPUs (AMD EPYC).", "pydefect, finite-size charge corrections, 12 runs: 2 to 4 s each on 4 vCPUs, summing to 26 s.", "Its runs, timed or not, include those on the perfect crystal, and the semilocal search for the defect's structures."]}}